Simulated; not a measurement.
{"formula": "Ba8Sb4OF2", "space_group": "I4/mmm", "property": "effective masses", "method": {"name": "r²SCAN+rVV10 without spin–orbit coupling or phonons, as the bare bands' conductivity masses, averaged over each edge's carriers at 300 K", "program": "The DFT code and BoltzTraP2 26.3.1", "known_error": "In our tests against HSE06 with spin–orbit coupling, r²SCAN's mean masses were 8% off for the electrons of 12 semiconductors and 13% off for the holes of nine, which were mostly too light."}, "notes": ["A carrier's mass is the harmonic mean over directions.", "The distance to the next band is the least at one k-point, among the states within 0.1 eV of the edge.", "Spin–orbit coupling on its heavy atoms can change the masses markedly.", "Values are capped at 50 mₑ. A heavier mass is only rough, and the interpolation's noise can make it far too light.", "Coordinates of k are in the reciprocal axes of the conventional cell.", "The remaining notes are on the crystal's structure and ground state.", "Without spin–orbit coupling, a narrow gap in r²SCAN+rVV10 of a compound of Sb, Te, Hg or Tl can be too wide as well as too narrow.", "With spin–orbit coupling a gap in r²SCAN+rVV10 is usually too narrow, so it needn't be nearer the real one than the gap without."], "structure": {"cell": {"a": 5.191, "c": 37.855}, "sites": [["Ba", "4c", 0, 0.5, 0], ["Ba", "4d", 0, 0.5, 0.25], ["Ba", "4e", 0, 0, 0.0841], ["Ba", "4e", 0, 0, 0.3411], ["Sb", "4e", 0, 0, 0.179], ["Sb", "4e", 0, 0, 0.4333], ["O", "2a", 0, 0, 0], ["F", "4e", 0, 0, 0.2718]], "relaxed_in": "r²SCAN+rVV10", "starting_structure": "a calculated one, made by putting other elements into a structure from the Materials Project or the Crystallography Open Database and relaxing it with the learned potential PET-OMat"}, "values": {"electron_mass_mₑ": 0.59, "electron_masses_by_direction_mₑ": {"in the ab plane": 0.4, "along c": "over 50"}, "electron_density_of_states_mass_mₑ": 0.92, "effective_density_of_conduction_states_at_300_K_per_cm3": 2.2e+19, "conduction_bottom_at": "Γ", "distance_to_the_next_conduction_band_eV": 0.26, "hole_mass_mₑ": 0.43, "hole_masses_by_direction_mₑ": {"in the ab plane": 0.3, "along c": 5.0}, "hole_density_of_states_mass_mₑ": 1.0, "effective_density_of_valence_states_at_300_K_per_cm3": 2.5e+19, "valence_top_at": "zone-boundary point k = (0, 0, 1)", "distance_to_the_next_valence_band_eV": 0.0}, "ground_state": {"method": "r²SCAN+rVV10", "program": "dft", "energy_above_hull_meV_per_atom": 7, "magnetic_order": "none"}, "notes_on_the_results": {"notes": ["The conduction band comes within 0.02 eV of its bottom at the zone-boundary point k = (0, 0, 1) too.", "Electrons, whose edge lies at Γ: 0.40 mₑ in the ab plane and over 100000 along c, with a harmonic mean of 0.59. Their band comes within 0.02 eV of that edge at the zone-boundary point k = (0, 0, 1), where the gap counts as direct. Their density-of-states mass, with all bands and valleys, is 0.92 mₑ. At the edge's own wavevector, the next band lies 0.34 eV higher. Among the states within 0.1 eV of the edge, that vertical distance falls to about 0.26 eV.", "Two bands meet at the valence top."]}, "run_times": {"this_property": ["r²SCAN+rVV10 single point with band energies, 6 runs (15 atoms, 49 k-points): from 12 s (bands at 21 k-points) to 64 s (bands at 320 k-points) on 16 vCPUs (AMD EPYC), summing to 3.1 min.", "r²SCAN+rVV10 single point with band energies (15 atoms, 49 k-points, bands at 1 k-point): 15 s on 4 vCPUs (AMD EPYC).", "BoltzTraP2, band interpolation and Boltzmann transport (15 atoms, 10 bands, 267 irreducible k-points): 7 s on 4 vCPUs (Intel Xeon).", "Together these used 52 vCPU-minutes."]}}